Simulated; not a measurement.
{"formula": "CuAuSe4", "space_group": "P2_1/m", "property": "point defect", "of": {"defect": "Cl on Se's site", "site": ["Se", "2e", 0.6541, 0.25, 0.0675]}, "method": {"name": "DD-RSH-CAM supercell at one k-point, with the atoms held where r²SCAN left them after a search in PBEsol, and corrected for its size", "program": "VASP 6.6.1, with our DFT code for the band gap and the permittivities, and pydefect 0.10.1 for the correction", "known_error": "Seventeen donors' levels were 0.19 eV from measured ones on average, but the six deeper than 0.1 eV were 0.4 off and the worst 1.7."}, "notes": ["Only the nearest neighbours are listed, so longer bonds may be left out.", "A shallow level's depth isn't the hybrid's own, since the model takes its mass and permittivity from the study in r²SCAN.", "The remaining notes are on the crystal's structure and ground state.", "r²SCAN puts Cu's and Ag's filled d levels too high, so such a compound's gap is typically 0.6 to 1.1 eV too narrow, and can close."], "caution": "Some of these results are doubtful; see the notes after them.", "values": {"host_band_gap_eV": 0.4, "stable_charges": [1, 0], "further_charges_may_be_stable": true, "transition_levels": [{"charges": "+1/0", "above_valence_band_eV": 0.38, "below_conduction_band_eV": 0.02, "kind": "shallow donor"}]}, "structure": {"cell": {"a": 4.488, "b": 7.453, "c": 8.124, "beta": 93.62}, "sites": [["Cu", "2e", 0.4605, 0.25, 0.3385], ["Au", "2a", 0, 0, 0], ["Se", "2e", 0.5676, 0.25, 0.632], ["Se", "2e", 0.6541, 0.25, 0.0675], ["Se", "4f", 0.1038, 0.4995, 0.3054]], "relaxed_in": "r²SCAN", "starting_structure": "a measured one from the Crystallography Open Database"}, "ground_state": {"method": "r²SCAN", "program": "our DFT code", "energy_above_hull_meV_per_atom": 0, "magnetic_order": "none"}, "notes_on_the_results": {"notes": ["Charges from +1 to −3 were calculated, in a supercell of 48 atoms whose images lie 11.0 Å apart. There, at one mean-value k-point, away from Γ, VASP relaxed 21 defect structures with PBEsol, and then, with r²SCAN, the best at each charge that the defect held. A relaxation stops, often at its first step in the second functional, once it is predicted to gain under 4 meV more in the first or 8 meV in the second, and that gain is counted. One that runs out of steps may have up to 50 meV left. The size correction (after Kumagai and Oba) uses a static permittivity of 12 to 22 by axis. Of three sites it is on the one that is lowest at a charge of +1, by 0.12 and 0.14 eV in PBEsol. Its other charges were started only there, and on another site its levels may differ.", "VASP then ran DD-RSH-CAM on two of the defect's structures and on the perfect cell, with the atoms held. Those are the states that were stable in r²SCAN or might become so, and the hybrid hasn't tested any other charge. The valence-band top is the perfect cell's highest level, moved by r²SCAN's step from its k-point to the true top, and the gap of 0.4 eV is DD-RSH-CAM's by our DFT code. These values leave out spin–orbit coupling, which widens the ground state's gap by 0.02 eV. DD-RSH-CAM's share of exact exchange falls from 100% at short range to 6% at long range, which is the inverse of the crystal's electronic permittivity, and is half way between at 0.4 Å. Where a band edge is made of d levels whose shell isn't full, DD-RSH-CAM's gap can be far too wide: by 1 to 3 eV in the monoxides from MnO to NiO (Liu et al., 2020, J. Phys.: Condens. Matter 32, 015502). In our tests it is 0.7 eV too wide in TiO₂, whose shell is empty, and in LiCoO₂, whose cobalt has no moment, it is 6.5 eV where HSE06 gives 4.2. In our tests DD-RSH-CAM gives Cu₂O its measured gap, but makes those of CuCl, CuBr and CuI 0.5 to 0.8 eV too wide.", "As the Fermi level rises through the gap, the defect's charge goes from +1 to 0. (+1/0) is shallow: no deeper state of its electron was found, and a hydrogen-like model with a calculated band mass of 0.36 free-electron masses binds it by roughly 0.017 eV. No negative state was found to be stable in the gap.", "Counting from the valence-band top, the study from r²SCAN's energies, in HSE06's gap of 0.5 eV, has (+1/0) shallow, about 0.017 eV from the conduction-band bottom by a hydrogen-like model.", "At a charge of +1, it has 2 Au at 2.50 Å and 1 Cu at 2.62 Å, where Se had 1 Cu at 2.42 Å and 2 Au at 2.51 Å.", "At a charge of −1 the extra electrons spread widely from each of the search's usual starting structures that settled in PBEsol, whose conduction band lies too low. So four distorted starting structures were relaxed again at a k-point where that band lies 0.17 eV higher. None gave a settled structure with those electrons localised in the gap. A DX centre isn't ruled out."]}, "run_times": {"this_property": ["Our DFT code, r²SCAN DFPT permittivity and Born charges with their ground state (12 atoms, 160 k-points, further k-points of its own for the field's response): 3.2 min on 16 vCPUs (AMD EPYC).", "Our DFT code, RPA@r²SCAN dielectric matrix at one q-point with its ground state (12 atoms, 2 k-points, 1,131 empty bands, 150 eV screening cutoff): 54 s on 16 vCPUs (Intel Xeon).", "Our DFT code, DD-RSH-CAM single point, 2 runs (12 atoms, 54 k-points): 2.1 to 3.3 min each on 16 vCPUs (Intel Xeon).", "Our DFT code, DD-RSH-CAM's screened stand-in single point with band energies (12 atoms, 54 k-points, bands at 8 k-points): 7.2 min on 16 vCPUs (Intel Xeon).", "Our DFT code, r²SCAN single point (12 atoms, 45 k-points): 13 s on 4 vCPUs (Intel Xeon).", "Our DFT code, HSE06 single point with band energies (12 atoms, 54 k-points, bands at 8 k-points): 5.4 min on 16 vCPUs (Intel Xeon).", "Our DFT code, HSE06 single point (12 atoms, 54 k-points): 2.1 min on 16 vCPUs (Intel Xeon).", "Our DFT code, r²SCAN single point with band energies (12 atoms, 72 k-points, bands at 4 k-points): 19 s on 4 vCPUs (Intel Xeon).", "Our DFT code, r²SCAN DFPT Γ-point phonons, permittivity and Born charges with their ground state (12 atoms, 160 k-points, further k-points of its own for the field's response): 6.1 min on 16 vCPUs (AMD EPYC).", "pydefect, finite-size charge corrections, 23 runs: 2 to 4 s each on 4 vCPUs, summing to 60 s.", "Its runs, timed or not, include those on the perfect crystal, and the semilocal search for the defect's structures."]}}